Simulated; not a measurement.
{"formula": "BaNiPdO4", "space_group": "Imma", "property": "surface energy and band edges", "of": {"face": "(2 1 1)", "terminations": ["half a plane of O, with O at 0.21 Å beneath it as cut", "half a plane of O, with Pd at 0.46 Å beneath it as cut"]}, "method": {"name": "r²SCAN+U (U = 2.4 eV on Ni) on a slab", "program": "dft"}, "notes": ["The cut leaves half of one plane on each side, and a face that ends in a whole plane can have very different values.", "The slab's two sides differ, so its energy and stress are their means, and any pair of numbers is in the order of the terminations.", "With a U, the d or f electrons at a face may have several states, and no other was sought.", "The slab is bare and stoichiometric. A learned potential (PET-OMat) chose its cut and starting positions, from which r²SCAN+U relaxed it, with its middle held.", "The remaining notes are on the crystal's structure and ground state.", "In our tests on oxides of divalent Mn or Ni, the gap in r²SCAN with a U was mostly too narrow, by up to 1.8 eV.", "r²SCAN+U can choose the wrong magnetic order, or give one to a crystal that really has none."], "caution": "Some of these results are doubtful; see the notes after them.", "structure": {"cell": {"a": 6.267, "b": 6.24, "c": 9.9}, "sites": [["Ba", "4e", 0, 0.25, 0.6343], ["Ni", "4c", 0.25, 0.25, 0.25], ["Pd", "4a", 0, 0, 0], ["O", "8h", 0, 0.0336, 0.2052], ["O", "8i", 0.2035, 0.25, 0.0264]], "relaxed_in": "r²SCAN+U (U = 2.4 eV on Ni)", "starting_structure": "a calculated one from the Alexandria database", "slab": {"atoms": 84, "thickness_A": 16.2, "surface_cell": {"a": 6.64, "b": 11.04, "gamma": 101.4}}}, "values": {"mean_surface_energy_J_per_m2": null, "ionisation_energy_eV": null, "electron_affinity_eV": null}, "ground_state": {"method": "r²SCAN+U", "program": "dft", "energy_above_hull_meV_per_atom": 206, "magnetic_order": "ferromagnetic", "kind_of_order_is_decided_in_this_method": false}, "notes_on_the_results": {"notes": ["The slab, or the cell that it's set against, may not have kept the crystal's state of spins and orbitals, since the slab has under a quarter of that cell's gap. So its figures are unreliable, and none is given as a value.", "The cut breaks 5.6 Ni–O (2.12 Å), 5.6 Pd–O (2.03 Å) and 4.2 Ba–O (2.38 to 2.45 Å) bonds per nm², for the two new faces together.", "The remaining notes are on the crystal's structure and ground state.", "The magnetic order is undecided, since the lowest states are too close to rank with confidence.", "The gap depends on the order: in r²SCAN+U and on the same k-points, another state, with opposed spins and no net moment, has a gap that is 0.21 eV wider."], "on_the_method": {"known_error": "None applies, since it gives no value."}}, "run_times": {"this_property": ["The learned potential PET-OMat, first guess at the structure, which DFT may not use (14 atoms): 9 s on 4 vCPUs (AMD EPYC).", "The learned potential PET-OMat, screening and relaxations of candidate slabs, 3 runs (at most 96 atoms): from 2.2 min (1 face) to 11 min (12 faces) on 16 vCPUs, summing to 17 min.", "r²SCAN+U single point, 22 runs (spin-polarised): from 24 s (28 atoms, 96 k-points) to 23 min (84 atoms, 45 k-points, cell with vacuum) on 16 vCPUs, summing to 2.1 h.", "r²SCAN+U single point, 2 runs (140 atoms, 45 k-points, spin-polarised, cell with vacuum): 23 to 50 min each on 32 vCPUs (Intel Xeon).", "r²SCAN+U relaxation in a fixed cell, 11 runs (spin-polarised, cell with vacuum): from 2.2 min (56 atoms, 8 k-points, 6 steps) to 24 min (140 atoms, 9 k-points, 11 steps) on 16 vCPUs, summing to 1.9 h.", "r²SCAN+U relaxation in a fixed cell (140 atoms, 18 k-points, spin-polarised, cell with vacuum, 18 steps): 35 min on 32 vCPUs (Intel Xeon).", "r²SCAN+U single point with band energies (140 atoms, 45 k-points, bands at 17 k-points, spin-polarised, cell with vacuum): 57 min on 32 vCPUs (Intel Xeon).", "r²SCAN+U single point with band energies, 3 runs (spin-polarised, cell with vacuum): from 3.9 min to 13 min (both of those: 84 atoms, 15 k-points, bands at 17 k-points) on 16 vCPUs, summing to 26 min.", "r²SCAN+U single point with band energies, 2 runs (14 atoms, bands at 1 k-point, spin-polarised): 22 s (48 k-points) and 36 s (5×5×5 k-mesh) on 4 vCPUs (Intel Xeon).", "HSE06 single point with band energies (14 atoms, 48 k-points, bands at 4 k-points, spin-polarised): 57 s on 16 vCPUs (Intel Xeon).", "HSE06 single point, 3 runs (spin-polarised, cell with vacuum): from 5.7 min (56 atoms, 6 k-points) to 17 min (56 atoms, 8 k-points) on 16 vCPUs (AMD EPYC), summing to 30 min.", "HSE06 single point, unfinished (56 atoms, 6 k-points, spin-polarised, cell with vacuum): 5.0 h on 16 vCPUs (AMD EPYC).", "Together these used 252 vCPU-hours.", "These runs were for 5 cuts of its faces together."]}}